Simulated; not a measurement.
{"reaction": "ZrCl3(NiPr2) → ZrHCl3 + iPrN=CMe2", "what": "β-Hydride elimination from NiPr2 in trichloro(diisopropylamido)zirconium, in the gas", "ligands": {"NiPr2": "diisopropylamido"}, "about": "Each species is calculated as one uncharged molecule in vacuum, in its lowest form found, whatever its form in a real solid, liquid or vapour. Molecules are chosen to fill series, and some have never been made.", "series": ["β-Hydride elimination from NiPr2 in MCl3(NiPr2), in the gas", "β-Hydride elimination from X in ZrCl3X, in the gas", "β-Hydride elimination from NiPr2 in Zr(NiPr2)Z3, in the gas"], "method": {"program": "The DFT code, in Gaussian basis sets, with all electrons and scalar relativity (X2C).", "structures": "Shapes, conformers and spins were searched with the learned potential OrbMol-v2. The lowest few of each spin were then relaxed in PBE0-D3(BJ), which also gave the harmonic vibrations. That used x2c-TZVPPall on C and H, and the energies' basis on other atoms.", "energies": "Single points on those structures, each with a search for lower electronic states, in x2c-TZVPPall (quadruple zeta from K on) with added diffuse functions, and with no counterpoise correction. Open shells are unrestricted, and so is a singlet where that lowers it. Each species has the spin that is lowest in ωB97M-V, which is the main method. ωB97M(2) is a double hybrid.", "CCSD(T)": "On restricted Hartree–Fock orbitals, in x2c-TZVPPall, plus MP2's change on going to x2c-QZVPPall with added diffuse functions. Hf to Hg instead have cc-pwCVTZ-PP and cc-pwCVQZ-PP, with core potentials. The valence is correlated, with any shells just under it, and the rest is frozen. It isn't extrapolated to a complete basis.", "thermal_terms": "An ideal gas at 1 bar, of rigid rotors with PBE0-D3(BJ)'s unscaled harmonic vibrations. The entropy of modes under about 100 cm⁻¹ is damped by Grimme's formula. Only one conformer counts, so entropies and free energies of floppy molecules are rough. All the methods share these terms, and the spin–orbit shift.", "charges_and_bond_orders": "Intrinsic charges and spin populations come from the DFT code's own form of intrinsic atomic orbitals, and bond orders are Wiberg–Mayer indices in similar orbitals.", "spin_orbit_coupling": "Its shift is that of self-consistent two-component PBE0, in a triple-zeta basis with spin–orbit core potentials on heavy atoms. A light degenerate radical has its first-order lowering instead, and a free F, Cl or Br atom has its hydride's shift plus that lowering (an atom's from the DFT code's built-in PBE atom)."}, "check_against_measurements": "This kind of step is unchecked, as the check had no such case. On 16 measured enthalpies of reductive elimination (of H2, CH4, SiH4 or a halogen, mostly from groups 13 and 14), ωB97M-V is off by a mean of 11 kJ/mol (3.7%), and passes the marks that were set beforehand.", "check_of_the_search": "Of 139 random reactions that were searched again, with 2.5 times the effort and other random starts, 0 of 263 species and 2 of 32 saddles came out over 4 kJ/mol lower. The largest fall in a barrier was 41 kJ/mol (13%). The reaction enthalpies moved by a mean of 0.1 kJ/mol (0.04%). That leaves out 1 whose repeat hadn't ended.", "products_less_reactants": {"enthalpy_at_298_K_kJ_per_mol": {"ωB97M-V": 216.1, "PBE0-D3(BJ)": 226.2, "r²SCAN-D4": 218.8, "ωB97M(2)": 226.2, "CCSD(T)": 225.1}, "agreement": "The 5 values agree on its sign. They span 10 kJ/mol, or 5% of ωB97M-V's.", "its_parts_kJ_per_mol": {"ωB97M-V electronic energy": 236.1, "spin–orbit shift": 0.0, "PBE0-D3(BJ) zero-point energy": -21.1, "heating to 298 K": 1.1}, "PBE0-D3(BJ)_entropy_at_298_K_J_per_mol_K": 197, "ωB97M-V_Gibbs_energy_at_1_bar_kJ_per_mol": {"298 K": 157, "500 K": 115, "700 K": 74}, "D3(BJ)_dispersion's_part_of_PBE0's_value_kJ_per_mol": 30.1}, "barrier": {"path": "One step, in the reactant's spin, in which a hydrogen moves from the ligand's β carbon to the centre, through a four-membered ring. No other mechanism was searched, and one may be faster.", "search": "It's the lowest found in 24 tries with the learned potential OrbMol-v2, refined in PBE0-D3(BJ). It was followed downhill to both sides in PBE0-D3(BJ) too.", "check_against_measurements": "This reaction counts as unchecked, as the check had too few cases like it. A check on 9 measured activation energies (of β-hydride elimination from alkyls of B, Al and Ga, and of the decay of SiH4, Si2H6 and GeH4) missed its marks, as only 5 gave a saddle in PBE0. With ωB97M-V added for such saddles, 9 of the same cases give one, and ωB97M-V is off by a mean of 10 kJ/mol (6.3%), and most on Si2H6, whose saddle lies under its products. Its changes between like molecules are 83% off, and too few are clear for a verdict.", "notes": ["In enthalpy the saddle lies below the separate products, so parting those takes more than this barrier."], "from_the_separate_reactants_to_the_saddle_without_tunnelling": {"enthalpy_at_298_K_kJ_per_mol": {"ωB97M-V": 163.2, "PBE0-D3(BJ)": 170.3, "r²SCAN-D4": 162.8, "ωB97M(2)": 171.2, "CCSD(T)": 171.0}, "agreement": "The 5 values agree on its sign. They span 8 kJ/mol, or 5% of ωB97M-V's.", "its_parts_kJ_per_mol": {"ωB97M-V electronic energy": 178.8, "spin–orbit shift": 0.0, "PBE0-D3(BJ) zero-point energy": -14.7, "heating to 298 K": -1.0}, "PBE0-D3(BJ)_entropy_at_298_K_J_per_mol_K": -2, "ωB97M-V_Gibbs_energy_at_1_bar_kJ_per_mol": {"298 K": 164, "500 K": 163, "700 K": 162}, "D3(BJ)_dispersion's_part_of_PBE0's_value_kJ_per_mol": 1.1}, "saddle_in_PBE0-D3(BJ)": {"imaginary_wavenumber_cm⁻¹": 107, "breaking": [{"bond": "C–H", "length_Å": 2.111, "order": 0.09}, {"bond": "Zr–N", "length_Å": 2.312, "order": 0.42}], "forming": [{"bond": "Zr–H", "length_Å": 1.875, "order": 0.67}], "moving_hydrogen's_intrinsic_charge_e": -0.29, "centre's_intrinsic_charge_e": 1.21, "atoms_Å": "Zr 0.000 0.000 0.000; Cl 1.268 -1.807 0.931; Cl 1.044 -0.053 -2.106; Cl -2.267 -0.423 -0.394; C -1.589 -0.294 3.152; C -0.986 1.089 2.977; C -0.548 1.621 4.335; N 0.173 0.998 2.079; C 0.803 2.048 1.660; C 2.160 1.845 1.059; C 0.421 3.468 1.918; H -2.419 -0.250 3.858; H -1.978 -0.700 2.219; H -0.836 -0.983 3.539; H -1.743 1.759 2.545; H 0.210 0.960 4.760; H -0.137 2.627 4.286; H -1.402 1.641 5.014; H 0.077 1.847 -0.312; H 2.340 0.815 0.731; H 2.358 2.538 0.245; H 2.892 2.015 1.858; H 1.055 3.873 2.712; H 0.612 4.053 1.019; H -0.620 3.580 2.206"}}, "rates": {"method": "Transition-state theory for this one path, with no tunnelling or recrossing. It's capped where the step or its reverse would outrun the collisions of hard spheres 5 Å across. It's the forward rate alone, in the high-pressure limit, so a small molecule at a reactor's pressure can be far slower, and a surface far faster. The rates aren't checked against measurements, and an error of 10 kJ/mol changes one 8-fold at 300 °C. The methods share their entropies, whose error can be tenfold too, and isn't in the spread.", "200 °C": {"log10_of_the_rate_per_s": {"ωB97M-V": -5.0, "PBE0-D3(BJ)": -5.8, "r²SCAN-D4": -5.0, "ωB97M(2)": -5.9, "CCSD(T)": -5.9}, "spread_across_methods_in_powers_of_ten": 0.9, "in_ωB97M-V": {"set_by": "the saddle", "ΔH_kJ_per_mol": 163, "log10_of_the_prefactor_of_exp(−ΔH/RT)_per_s": 13.0}}, "300 °C": {"log10_of_the_rate_per_s": {"ωB97M-V": -1.8, "PBE0-D3(BJ)": -2.4, "r²SCAN-D4": -1.7, "ωB97M(2)": -2.5, "CCSD(T)": -2.5}, "spread_across_methods_in_powers_of_ten": 0.8, "in_ωB97M-V": {"set_by": "the saddle", "ΔH_kJ_per_mol": 163, "log10_of_the_prefactor_of_exp(−ΔH/RT)_per_s": 13.1}}, "400 °C": {"log10_of_the_rate_per_s": {"ωB97M-V": 0.5, "PBE0-D3(BJ)": 0.0, "r²SCAN-D4": 0.6, "ωB97M(2)": -0.1, "CCSD(T)": -0.1}, "spread_across_methods_in_powers_of_ten": 0.7, "in_ωB97M-V": {"set_by": "the saddle", "ΔH_kJ_per_mol": 163, "log10_of_the_prefactor_of_exp(−ΔH/RT)_per_s": 13.2}}}, "species": [{"species": "ZrCl3(NiPr2)", "name": "trichloro(diisopropylamido)zirconium", "formula": "C6H14Cl3NZr", "spin": "singlet", "starts_relaxed": {"by the learned potential": 32, "by DFT, until clearly higher": 1}, "in_PBE0-D3(BJ)": {"bonds_to_the_centre": [{"ligand": "Cl", "count": 1, "distances_Å": {"Zr–Cl": 2.345}, "bond_order": 1.0, "relaxed_force_constant_N_per_m": 225, "ligand's_intrinsic_charge_e": -0.36}, {"ligand": "Cl", "count": 2, "distances_Å": {"Zr–Cl": 2.361}, "bond_order": 0.93, "relaxed_force_constant_N_per_m": 214, "ligand's_intrinsic_charge_e": -0.4}, {"ligand": "NiPr2", "count": 1, "distances_Å": {"Zr–N": 1.967}, "bond_order": 1.16, "relaxed_force_constant_N_per_m": 367, "ligand's_intrinsic_charge_e": -0.12}], "angles_degrees": {"Cl–Zr–Cl": [111], "Cl–Zr–N": [107, 108]}, "centre's_charge_e": {"intrinsic": 1.27, "Bader": 2.35}, "dipole_moment_D": 4.34, "highest_filled_level_eV": -7.25, "orbital_gap_eV": 5.4, "zero_point_energy_kJ_per_mol": 520.9, "entropy_at_298_K_J_per_mol_K": 535, "strongest_harmonic_infrared_bands_[cm⁻¹,km/mol]": [[402, 203], [1213, 52], [1229, 87], [3053, 51], [3134, 75]], "atoms_Å": "Zr 0.000 0.000 0.000; Cl -1.305 -1.863 0.569; Cl 2.163 -0.640 -0.696; Cl -1.065 1.331 -1.633; C -1.740 1.125 3.114; C -0.224 1.063 3.012; C 0.334 -0.165 3.716; N 0.205 1.102 1.617; C 1.022 2.238 1.180; C 2.375 2.279 1.874; C 0.272 3.559 1.268; H -2.054 1.146 4.160; H -2.129 2.014 2.617; H -2.191 0.246 2.646; H 0.185 1.951 3.506; H -0.061 -1.077 3.263; H 1.422 -0.193 3.647; H 0.053 -0.164 4.770; H 1.236 2.079 0.101; H 2.910 1.340 1.729; H 2.985 3.090 1.473; H 2.257 2.451 2.946; H 0.036 3.801 2.306; H 0.882 4.371 0.868; H -0.657 3.512 0.701"}}, {"species": "ZrHCl3", "name": "trichlorohydridozirconium", "formula": "HCl3Zr", "spin": "singlet", "starts_relaxed": {"by the learned potential": 16, "by DFT, until clearly higher": 3}, "in_PBE0-D3(BJ)": {"bonds_to_the_centre": [{"ligand": "H", "count": 1, "distances_Å": {"Zr–H": 1.824}, "bond_order": 0.87, "relaxed_force_constant_N_per_m": 175, "ligand's_intrinsic_charge_e": -0.27}, {"ligand": "Cl", "count": 3, "distances_Å": {"Zr–Cl": 2.316}, "bond_order": 1.07, "relaxed_force_constant_N_per_m": 245, "ligand's_intrinsic_charge_e": -0.32}], "angles_degrees": {"Cl–Zr–Cl": [113, 114], "Cl–Zr–H": [105]}, "centre's_charge_e": {"intrinsic": 1.24, "Bader": 2.3}, "dipole_moment_D": 0.15, "highest_filled_level_eV": -9.16, "orbital_gap_eV": 6.48, "zero_point_energy_kJ_per_mol": 25.2, "entropy_at_298_K_J_per_mol_K": 346, "strongest_harmonic_infrared_bands_[cm⁻¹,km/mol]": [[384, 12], [397, 59], [504, 295], [1745, 245]], "atoms_Å": "Zr 0.000 0.000 0.000; H 0.435 -1.769 0.099; Cl 0.145 0.534 -2.249; Cl 1.575 1.089 1.302; Cl -2.151 0.147 0.848"}}, {"species": "iPrN=CMe2", "name": "N-isopropyl-2-propanimine", "formula": "C6H13N", "smiles": "CC(C)=NC(C)C", "spin": "singlet"}], "run_times": ["search over shapes, conformers and spins, with the learned potential OrbMol-v2, 3 runs (5 to 25 atoms): 21 to 203 s each on 4 vCPUs (AMD EPYC).", "PBE0-D3(BJ) relaxations and vibrations, in the DFT code (25 atoms): 339 s on 16 vCPUs (AMD EPYC).", "single points in four functionals, with PBE0's charges and bond orders, in the DFT code, 2 runs (25 atoms): 134 to 138 s each on 16 vCPUs (AMD EPYC).", "PBE0-D3(BJ) relaxations and vibrations, in the DFT code (5 atoms): 275 s on 4 vCPUs (AMD EPYC).", "single points in four functionals, with PBE0's charges and bond orders, in the DFT code (5 atoms): 81 s on 4 vCPUs (AMD EPYC).", "PBE0-D3(BJ) relaxations and vibrations, in the DFT code (20 atoms): 37 s on 8 vCPUs (AMD EPYC).", "single points in four functionals, with PBE0's charges and bond orders, in the DFT code (20 atoms): 65 s on 8 vCPUs (AMD EPYC).", "PBE0 single points without and with spin–orbit coupling, in the DFT code, 2 runs (25 atoms): 34 to 50 s each on 8 vCPUs (AMD EPYC).", "CCSD(T) in a triple-zeta basis, and MP2 in a quadruple-zeta one, in the DFT code, 2 runs (25 atoms): 42 to 43 s each on one H200.", "PBE0 single points without and with spin–orbit coupling, in the DFT code, 2 runs (5 to 20 atoms): 7 to 14 s each on 4 vCPUs (AMD EPYC).", "CCSD(T) in a triple-zeta basis, and MP2 in a quadruple-zeta one, in the DFT code (5 atoms): 27 s on 8 vCPUs (AMD EPYC).", "CCSD(T) in a triple-zeta basis, and MP2 in a quadruple-zeta one, in the DFT code (20 atoms): 142 s on 16 vCPUs (AMD EPYC).", "search for the saddle point, with the learned potential OrbMol-v2 (25 atoms): 815 s on 4 vCPUs (AMD EPYC).", "PBE0-D3(BJ) saddle search and vibrations, in the DFT code (25 atoms): 1,121 s on 16 vCPUs (AMD EPYC)."]}